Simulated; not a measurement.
{"formula": "C9H10ClN3O", "space_group": "P-1", "property": "Bader charges", "method": {"name": "r²SCAN+rVV10, with Bader's analysis of the density", "program": "our DFT code", "known_error": "In our tests on over 100 crystals, our DFT code's and VASP's mean charges of an element differed by 0.01 e in the median, and by about 0.3 e at most, in perchlorates, where our DFT code's match a calculation with all the electrons."}, "notes": ["Sites are numbered by element in the order of the structure's list, and are given only where an element's atoms differ by 0.05 e or more.", "A Bader charge is not an oxidation state: in a salt it's usually smaller, and in an alloy it also counts how the atoms share the space.", "Our own script averages the atoms' charges, and gives any maximum of the density on a bond between two like atoms of a non-metal or metalloid to those atoms.", "The remaining notes are on the crystal's structure and ground state.", "In a crystal of molecules, the gap in r²SCAN+rVV10 was typically 35 to 45% narrower than by G₀W₀ in our tests."], "values": {"mean_charges_e": {"C": 0.48, "H": 0.1, "O": -1.29, "N": -1.28, "Cl": -0.25}, "charges_of_unlike_sites_e": {"C1": 0.37, "C2": -0.03, "C3": 0.4, "C4": 0.03, "C5": 0.37, "C6": 0.0, "C7": 1.96, "C8": 0.71, "C9": 0.54, "H1": 0.02, "H2": 0.09, "H3": 0.08, "H4": 0.1, "H5": 0.04, "H6": 0.05, "H7": 0.03, "H8": 0.06, "H9": 0.5, "H10": 0.07}, "mean_basin_volumes_Å3": {"C": 8.2, "H": 5.8, "O": 17.9, "N": 13.1, "Cl": 28.6}}, "structure": {"cell": {"a": 5.893, "b": 7.185, "c": 10.733, "alpha": 83.54, "beta": 80.18, "gamma": 77.64}, "sites": [["C", "2i", 0.0331, 0.2817, 0.3848], ["C", "2i", 0.0577, 0.2074, 0.0364], ["C", "2i", 0.1594, 0.0114, 0.2388], ["C", "2i", 0.1264, 0.3119, 0.9253], ["C", "2i", 0.1773, 0.6765, 0.5082], ["C", "2i", 0.2184, 0.1342, 0.1195], ["C", "2i", 0.2195, 0.9289, 0.6155], ["C", "2i", 0.3567, 0.3396, 0.9033], ["C", "2i", 0.4421, 0.1736, 0.0868], ["H", "2i", 0.0346, 0.4005, 0.3115], ["H", "2i", 0.0053, 0.371, 0.859], ["H", "2i", 0.0815, 0.8959, 0.2177], ["H", "2i", 0.1207, 0.8159, 0.9437], ["H", "2i", 0.1213, 0.7142, 0.4151], ["H", "2i", 0.2019, 0.2506, 0.4201], ["H", "2i", 0.2638, 0.5259, 0.5136], ["H", "2i", 0.3225, 0.9484, 0.2768], ["H", "2i", 0.4623, 0.8361, 0.4631], ["H", "2i", 0.428, 0.8827, 0.8505], ["O", "2i", 0.2963, 0.0642, 0.6433], ["N", "2i", 0.007, 0.8856, 0.6656], ["N", "2i", 0.3329, 0.7979, 0.5313], ["N", "2i", 0.4875, 0.7252, 0.0199], ["Cl", "2i", 0.4491, 0.4714, 0.7641]], "relaxed_in": "r²SCAN+rVV10", "starting_structure": "a measured one from the Crystallography Open Database"}, "ground_state": {"method": "r²SCAN+rVV10", "program": "our DFT code", "energy_above_hull_meV_per_atom": 235, "magnetic_order": "none"}, "notes_on_the_results": {"notes": ["The remaining notes are on the crystal's structure and ground state.", "Its volume ends 8% smaller than in the measured structure from which it began. The calculation leaves out thermal and zero-point expansion."]}, "run_times": {"this_property": ["Our DFT code, r²SCAN+rVV10 single point with Bader charges (48 atoms, 108 k-points): 30 s on 16 vCPUs (AMD EPYC)."]}}